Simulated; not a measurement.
{"series": "Core levels after adsorption of Cl2 on hydroxylated HfO₂", "what_changes": "its form and face", "about": "These values are gathered from the members' own records, and the series may have further members that aren't given here. A pair of members is compared in the methods that have both. The methods disagree on it if two put it in opposite orders, each by more than any stated margin, and it's otherwise too close to tell if one is within that margin. Signs are counted likewise. A percentage is null where the mean size is within the margin. Agreement between methods doesn't show that they're right.", "quantities": [{"quantity": "Cl 2p3/2 binding energy from the clean face's vacuum level, in eV", "methods_and_checks": ["Plane-wave PAW DFT in VASP 6.6.1, as the difference of total energies with and without a core hole, corrected on a surface for the hole's periodic images. Each functional takes the same structure, which r²SCAN+rVV10 in our DFT code relaxed, mostly from a learned potential's proposal. Each element's binding energies are tied to one measured line, so the functionals' agreement on their size shows little, and it's their changes between members that test them. The runs have a frozen core, and on our test molecules r²SCAN's 2p shifts of Al, Si, P and S were on average 6 to 7% larger than all-electron PySCF's, by up to 0.6 eV, and some metals' were off by as large a share or more. A small shift whose initial- and final-state parts nearly cancel can be off by a larger one. A member with unlike atoms of an element gives the sort that its note names. Unless the quantity names an element, that atom can be of another element from one member to the next, as the one that binds comes first. Outside metals each face has its own zero, its vacuum level, so a change of binding energy between faces includes that of their potentials, and spectra wouldn't show it as it stands. Members can differ in their site and coverage, and their own records have the known errors."], "members": [{"member": "hydroxylated monoclinic HfO₂(-111), with 2.3 terminal OH and 2.3 bridging OH per nm²", "note": "2p3/2 of Cl in Cl2, bonded to Cl, and to Hf of the surface; its own record has a doubt; its sort is unchecked against measurements. Its energy was slow to settle, probably as electrons drifted into a level that the hole pulls down, so every functional's value may include some or all of that transfer. Its values, but for PBEsol's, are from a second start, which stops sooner, with less transfer of electrons, and where a transfer is real the first may be the better.", "r²SCAN": 205.57, "HSE06": 205.82, "PBEsol": 205.44}, {"member": "hydroxylated monoclinic HfO₂(001), with 7.6 bridging OH per nm²", "note": "2p3/2 of Cl in Cl2, bonded to Cl, and to Hf of the surface; its own record has a doubt; its sort is unchecked against measurements. Its energy was slow to settle, probably as electrons drifted into a level that the hole pulls down, so every functional's value may include some or all of that transfer. Its values, but for PBEsol's, are from a second start, which stops sooner, with less transfer of electrons, and where a transfer is real the first may be the better.", "HSE06": 206.15, "PBEsol": 205.77}]}, {"quantity": "shift from free Cl2's Cl bonded to Cl, in eV", "methods_and_checks": ["Plane-wave PAW DFT in VASP 6.6.1, as the difference of total energies with and without a core hole, corrected on a surface for the hole's periodic images. Each functional takes the same structure, which r²SCAN+rVV10 in our DFT code relaxed, mostly from a learned potential's proposal. Each element's binding energies are tied to one measured line, so the functionals' agreement on their size shows little, and it's their changes between members that test them. The runs have a frozen core, and on our test molecules r²SCAN's 2p shifts of Al, Si, P and S were on average 6 to 7% larger than all-electron PySCF's, by up to 0.6 eV, and some metals' were off by as large a share or more. A small shift whose initial- and final-state parts nearly cancel can be off by a larger one. A member with unlike atoms of an element gives the sort that its note names. Unless the quantity names an element, that atom can be of another element from one member to the next, as the one that binds comes first. Outside metals each face has its own zero, its vacuum level, so a change of binding energy between faces includes that of their potentials, and spectra wouldn't show it as it stands. Members can differ in their site and coverage, and their own records have the known errors."], "members": [{"member": "hydroxylated monoclinic HfO₂(-111), with 2.3 terminal OH and 2.3 bridging OH per nm²", "note": "2p3/2 of Cl in Cl2, bonded to Cl, and to Hf of the surface; counted from free Cl2's Cl bonded to Cl; its own record has a doubt; its sort is unchecked against measurements. Its energy was slow to settle, probably as electrons drifted into a level that the hole pulls down, so every functional's value may include some or all of that transfer. Its values, but for PBEsol's, are from a second start, which stops sooner, with less transfer of electrons, and where a transfer is real the first may be the better.", "r²SCAN": -2.35, "HSE06": -2.07, "PBEsol": -2.46}, {"member": "hydroxylated monoclinic HfO₂(001), with 7.6 bridging OH per nm²", "note": "2p3/2 of Cl in Cl2, bonded to Cl, and to Hf of the surface; counted from free Cl2's Cl bonded to Cl; its own record has a doubt; its sort is unchecked against measurements. Its energy was slow to settle, probably as electrons drifted into a level that the hole pulls down, so every functional's value may include some or all of that transfer. Its values, but for PBEsol's, are from a second start, which stops sooner, with less transfer of electrons, and where a transfer is real the first may be the better.", "HSE06": -1.75, "PBEsol": -2.14}]}, {"quantity": "shift from the substrate's own line, of a surface atom that the species has changed, in eV", "methods_and_checks": ["Plane-wave PAW DFT in VASP 6.6.1, as the difference of total energies with and without a core hole, corrected on a surface for the hole's periodic images. Each functional takes the same structure, which r²SCAN+rVV10 in our DFT code relaxed, mostly from a learned potential's proposal. Each element's binding energies are tied to one measured line, so the functionals' agreement on their size shows little, and it's their changes between members that test them. The runs have a frozen core, and on our test molecules r²SCAN's 2p shifts of Al, Si, P and S were on average 6 to 7% larger than all-electron PySCF's, by up to 0.6 eV, and some metals' were off by as large a share or more. A small shift whose initial- and final-state parts nearly cancel can be off by a larger one. A member with unlike atoms of an element gives the sort that its note names. Unless the quantity names an element, that atom can be of another element from one member to the next, as the one that binds comes first. Outside metals each face has its own zero, its vacuum level, so a change of binding energy between faces includes that of their potentials, and spectra wouldn't show it as it stands. Members can differ in their site and coverage, and their own records have the known errors."], "members": [{"member": "hydroxylated monoclinic HfO₂(-111), with 2.3 terminal OH and 2.3 bridging OH per nm²", "note": "4f7/2 of surface Hf bonded to 6 O, and to Cl of the species; its sort is unchecked against measurements", "r²SCAN": 0.19, "HSE06": 0.23, "PBEsol": 0.18}, {"member": "hydroxylated monoclinic HfO₂(001), with 7.6 bridging OH per nm²", "note": "4f7/2 of surface Hf bonded to 6 O, and to Cl of the species; its sort is unchecked against measurements", "r²SCAN": 0.06, "HSE06": 0.07, "PBEsol": 0.06}], "agreement": {"margin": 0.1, "all methods": {"on_each_member's_sign": {"agree": 1, "disagree": 0, "too_close_to_tell": 1}, "on_each_pair's_order": {"agree": 1, "disagree": 0}}, "HSE06 against r²SCAN": {"on_each_member's_sign": {"agree": 1, "disagree": 0, "too_close_to_tell": 1}, "on_each_pair's_order": {"agree": 1, "disagree": 0}, "mean_difference": 0.025, "mean_absolute_difference_as_percent_of_the_mean_size": 20.0, "mean_absolute_difference_in_changes_between_members_as_percent_of_their_mean_size": 23.1}, "PBEsol against r²SCAN": {"on_each_member's_sign": {"agree": 1, "disagree": 0, "too_close_to_tell": 1}, "on_each_pair's_order": {"agree": 1, "disagree": 0}, "mean_difference": -0.005, "mean_absolute_difference_as_percent_of_the_mean_size": 4.0, "mean_absolute_difference_in_changes_between_members_as_percent_of_their_mean_size": 7.7}}}]}